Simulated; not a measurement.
{"material": "Pt(001) on Mg₂SiO₄(100) (olivine structure)", "family": "metal films on oxides and halides", "design": {"metal": "Pt(001)", "substrate": "Mg2SiO4(100)"}, "interface": "Pt(001) on Mg₂SiO₄(100) (olivine structure)", "metal_structure": "fcc", "model": "A clean film on a clean face, at 0 K. It is strained to a common cell with at least six of its atoms to a layer, and never to a smaller one or a multiple of that, even where the two lattices match, so it usually meets the face at many different sites. The work of adhesion is the work to part them, or twice the metal's surface energy if that is less. The contact angle follows from it by the Young–Dupré equation.", "method": "r²SCAN+rVV10 with PAW at 450 eV, in the DFT code. The learned potential PET-MAD searched for the face's reconstruction and the film's placing, and DFT relaxed the lowest that it found, with the ceramic's lower half held and the film's outer layers rigid. There is no dipole correction. Each material's crystal and surface energy, and an insulator's band edges, were calculated once beforehand, and aren't among this design's timed runs.", "check_against_measurements": {"summary": "The work of adhesion was compared with published wetting, mostly read at second hand (Harding 1970, Ogino 1973, Li 1992, Gladkikh 2015, and others). Nearly all is of liquid drops, whose works were divided by 0.78, the median ratio of the liquids' measured tensions to the calculated surface energies. On 46 pairs, changes were 0.73 J/m² off, against 0.84 for predicting none, but changes of substrate alone were no better than predicting none, and Fe, Co and Ni on silica came out about 1 J/m² too low. So the least change is supported only for a change of metal. A single contact angle, fitted to all pairs, does better, at 0.60. Pairs that reacted in the laboratory were left out, though some are allowed here, such as Ti on MgO. The angle was not scored, and the height and the barrier are unchecked. Three pairs that were found later, on Y₂O₃ and BaTiO₃, were missed by 0.4 to 0.6 J/m², and leave those figures nearly as they are. Only 16 of the listed crystals were compared, so the rest are unchecked, as are films of Sb, Bi and compounds.", "properties": {"work of adhesion": {"bar": "missed, with an error in a change of 0.73 J/m² where at most 0.45 was allowed, and 73% of signs right where 80% were needed", "least_change_taken_as_resolved": "0.8 J/m²"}}, "failed": {"a work of adhesion's change between two substrates": "an error in a change of 0.68 J/m², against a bar of 0.45 and 0.60 for predicting no change"}}, "work_of_adhesion_J_per_m2": 1.08, "work_to_part_J_per_m2": 1.08, "work_to_part_before_sides_relax_J_per_m2": 1.39, "work_to_part_by_PET_MAD_J_per_m2": 0.61, "given_back_as_sides_relax_J_per_m2": {"film": 0.14, "ceramic": 0.17}, "contact_angle_degrees": 125, "metal_surface_energy_J_per_m2": 2.5, "ceramic_surface_energy_mean_of_both_faces_J_per_m2": 1.37, "first_layer_above_highest_ceramic_atom_angstrom": 2.08, "first_layer_to_nearest_ceramic_atom": {"Pt–Mg": {"least_angstrom": 2.5, "mean_angstrom": 3.01, "film_atoms": 15, "film_atoms_near_the_least": 4, "near_means_within_angstrom": 0.35}, "Pt–O": {"least_angstrom": 2.2, "mean_angstrom": 3.0, "film_atoms": 15, "film_atoms_near_the_least": 4, "near_means_within_angstrom": 0.35}, "Pt–Si": {"least_angstrom": 3.2, "mean_angstrom": 3.93, "film_atoms": 15, "film_atoms_near_the_least": 6, "near_means_within_angstrom": 0.35}}, "in_the_top_angstrom_of_a_cell_of_the_bare_face": "1 Mg, 2 O and 1 Si", "area_angstrom2": 113.0, "film_principal_strains": [0.0114, -0.0334], "angle_as_laid_between_film_shortest_in_plane_bond_and_face_shortest_repeat_degrees": 46.3, "k_mesh": [3, 3, 1], "electron_barrier_with_HSE06_edges_eV": 4.18, "ceramic_HSE06_gap_on_its_mesh_eV": 6.75, "barrier_range_over_the_middle_atoms_eV": 0.38, "barrier_definition": "The bulk's HSE06 conduction edge, lined up on the electrostatic potential at the slab's middle atoms, less the slab's r²SCAN+rVV10 Fermi level. The range is the span of those atoms' line-ups. That span is between single sites of a thin, relaxed slab, and isn't the mean's error. In 173 test designs the innermost atoms alone moved the mean by at most about 0.25 eV.", "bulk_HSE06_and_r2SCAN_edges_seconds_on_16_CPUs": 66, "crystals": ["Mg₂SiO₄ is indexed in Pnma, with a = 10.146 Å, b = 5.956 Å, c = 4.743 Å, as DFT relaxed it. It started from the Crystallography Open Database's entry 9014297, which PET-MAD relaxed first."], "structure_relaxed_by_PET_MAD": {"cell_angstrom": [[-5.956, 9.486, 0.0], [-5.956, -9.486, 0.0], [0.0, 0.0, 28.172]], "elements": ["Mg", "Mg", "Mg", "Mg", "O", "O", "O", "O", "O", "O", "O", "O", "Si", "Si", "Si", "Si", "O", "O", "O", "O", "O", "O", "O", "O", "Mg", "Mg", "Mg", "Mg", "Mg", "Mg", "Mg", "Mg", "O", "O", "O", "O", "O", "O", "O", "O", "Si", "Si", "Si", "Si", "O", "O", "O", "O", "O", "O", "O", "O", "Mg", "Mg", "Mg", "Mg", "Mg", "Mg", "Mg", "Mg", "O", "O", "O", "O", "O", "O", "O", "O", "Si", "Si", "Si", "Si", "O", "O", "O", "O", "O", "O", "O", "O", "Mg", "Mg", "Mg", "Mg", "Mg", "Mg", "Mg", "Mg", "O", "O", "O", "O", "O", "O", "O", "O", "Si", "Si", "Si", "Si", "O", "O", "O", "O", "O", "O", "O", "O", "Mg", "Mg", "Mg", "Mg", "Pt", "Pt", "Pt", "Pt", "Pt", "Pt", "Pt", "Pt", "Pt", "Pt", "Pt", "Pt", "Pt", "Pt", "Pt", "Pt", "Pt", "Pt", "Pt", "Pt", "Pt", "Pt", "Pt", "Pt", "Pt", "Pt", "Pt", "Pt", "Pt", "Pt", "Pt", "Pt", "Pt", "Pt", "Pt", "Pt", "Pt", "Pt", "Pt", "Pt", "Pt", "Pt", "Pt", "Pt", "Pt", "Pt", "Pt", "Pt", "Pt", "Pt", "Pt", "Pt", "Pt", "Pt", "Pt", "Pt", "Pt", "Pt", "Pt", "Pt"], "positions_angstrom": [[-7.447, -2.17, 5.5], [-7.447, -6.914, 5.5], [-7.447, 2.573, 5.5], [-1.492, -2.17, 5.5], [-9.093, -1.334, 5.678], [-3.137, 3.409, 5.678], [-9.093, 3.409, 5.678], [-3.137, -1.334, 5.678], [-5.801, 8.152, 5.678], [-5.801, 3.409, 5.678], [-5.801, -6.078, 5.678], [-5.801, -1.334, 5.678], [-10.425, -1.987, 6.356], [-4.469, 2.757, 6.356], [-4.469, -6.73, 6.356], [-4.469, -1.987, 6.356], [-4.469, 5.909, 6.511], [-4.469, 1.166, 6.511], [-10.424, 1.166, 6.511], [-4.469, -3.578, 6.511], [-7.447, -3.488, 6.859], [-1.491, 1.255, 6.859], [-7.447, 1.255, 6.859], [-7.447, 5.998, 6.859], [-5.908, -4.72, 7.341], [-11.864, 0.024, 7.341], [-5.908, 0.024, 7.341], [-5.908, 4.767, 7.341], [-3.03, 4.767, 7.342], [-3.03, 0.024, 7.342], [-8.986, 0.024, 7.342], [-3.03, -4.72, 7.342], [-10.424, -1.28, 7.875], [-4.469, 3.463, 7.875], [-4.469, -6.024, 7.875], [-4.469, -1.28, 7.875], [-7.446, -1.132, 8.245], [-7.446, -5.875, 8.245], [-7.446, 3.612, 8.245], [-1.491, -1.132, 8.245], [-7.446, -2.739, 8.363], [-1.49, 2.004, 8.363], [-7.446, 2.004, 8.363], [-7.446, 6.748, 8.363], [-8.743, -3.445, 9.05], [-2.788, 1.299, 9.05], [-8.743, 1.299, 9.05], [-2.788, -3.445, 9.05], [-6.149, -3.444, 9.05], [-6.149, -8.188, 9.05], [-6.149, 1.299, 9.05], [-6.149, 6.042, 9.05], [-4.467, 7.074, 9.618], [-4.467, 2.33, 9.618], [-10.422, 2.33, 9.618], [-4.467, -2.413, 9.618], [-7.45, -0.04, 10.226], [-7.454, -4.786, 10.227], [-7.445, 4.699, 10.226], [-1.494, -0.041, 10.226], [-9.138, -1.069, 10.748], [-3.182, 3.673, 10.74], [-9.129, 3.662, 10.762], [-3.175, -1.073, 10.729], [-5.762, 8.417, 10.747], [-5.762, 3.673, 10.74], [-5.771, -5.824, 10.763], [-5.77, -1.073, 10.729], [-10.429, -0.356, 11.452], [-4.472, 4.387, 11.442], [-4.472, -5.118, 11.468], [-4.473, -0.369, 11.437], [-4.47, 5.999, 11.564], [-4.47, 1.244, 11.484], [-10.426, 1.251, 11.57], [-4.47, -3.51, 11.474], [-7.509, -3.679, 11.946], [-1.443, 1.074, 11.952], [-7.497, 1.074, 11.95], [-7.39, 5.809, 11.943], [-5.976, -2.403, 12.449], [-6.01, -7.082, 12.474], [-5.971, 2.363, 12.484], [-5.999, 7.149, 12.477], [-8.899, -2.336, 12.476], [-2.972, 2.363, 12.484], [-8.888, 2.402, 12.476], [-2.967, -2.403, 12.447], [-10.428, -1.078, 12.955], [-4.471, 3.67, 12.942], [-4.471, -5.874, 12.958], [-4.472, -1.143, 12.907], [-7.423, -1.254, 13.266], [-7.48, -5.981, 13.305], [-7.42, 3.507, 13.303], [-1.522, -1.254, 13.265], [-7.417, -4.392, 13.459], [-1.56, 0.328, 13.446], [-7.382, 0.329, 13.445], [-7.48, 5.097, 13.456], [-8.722, -3.697, 14.229], [-2.919, 0.988, 14.018], [-8.696, 0.956, 14.236], [-2.906, -3.768, 14.014], [-6.036, -3.769, 14.016], [-6.203, -8.535, 14.243], [-6.024, 0.988, 14.018], [-6.174, 5.792, 14.224], [-4.473, 4.852, 14.454], [-4.472, -0.052, 14.487], [-10.425, 0.094, 14.503], [-4.471, -4.761, 14.576], [-14.428, 2.622, 16.746], [-12.417, 0.731, 16.488], [-10.432, -1.258, 16.703], [-14.401, 6.414, 16.46], [-16.381, 0.708, 16.932], [-14.439, -1.188, 16.684], [-12.414, -3.081, 16.466], [-16.383, 4.468, 16.926], [-18.323, -1.187, 16.683], [-16.382, -3.074, 16.797], [-14.408, -5.021, 16.738], [-12.383, -6.871, 16.747], [-12.403, 4.472, 16.737], [-16.385, -6.864, 16.692], [-14.403, -8.763, 16.495], [-14.36, 4.497, 18.706], [-12.385, 2.548, 18.662], [-10.426, 0.644, 18.662], [-8.452, -1.252, 18.568], [-16.379, 2.574, 18.79], [-14.314, 0.662, 18.69], [-12.398, -1.252, 18.573], [-10.425, -3.094, 18.739], [-18.444, 0.66, 18.692], [-16.379, -1.223, 18.755], [-14.364, -3.1, 18.67], [-12.446, -4.992, 18.706], [-18.396, -3.098, 18.671], [-16.381, -5.013, 18.72], [-14.42, -6.942, 18.662], [-14.39, 2.564, 20.709], [-12.405, 0.667, 20.709], [-10.419, -1.23, 20.709], [-14.39, 6.359, 20.709], [-16.375, 0.667, 20.709], [-14.39, -1.23, 20.709], [-12.405, -3.127, 20.709], [-16.375, 4.462, 20.709], [-18.36, -1.23, 20.709], [-16.375, -3.127, 20.709], [-14.39, -5.025, 20.709], [-12.405, -6.922, 20.709], [-12.405, 4.462, 20.709], [-16.375, -6.922, 20.709], [-14.39, -8.819, 20.709], [-14.39, 4.462, 22.672], [-12.405, 2.564, 22.672], [-10.419, 0.667, 22.672], [-8.434, -1.23, 22.672], [-16.375, 2.564, 22.672], [-14.39, 0.667, 22.672], [-12.405, -1.23, 22.672], [-10.419, -3.127, 22.672], [-18.36, 0.667, 22.672], [-16.375, -1.23, 22.672], [-14.39, -3.127, 22.672], [-12.405, -5.025, 22.672], [-18.36, -3.127, 22.672], [-16.375, -5.025, 22.672], [-14.39, -6.922, 22.672]]}, "structure_relaxed_by_DFT": {"cell_angstrom": [[-5.956, 9.486, 0.0], [-5.956, -9.486, 0.0], [0.0, 0.0, 28.172]], "elements": ["Mg", "Mg", "Mg", "Mg", "O", "O", "O", "O", "O", "O", "O", "O", "Si", "Si", "Si", "Si", "O", "O", "O", "O", "O", "O", "O", "O", "Mg", "Mg", "Mg", "Mg", "Mg", "Mg", "Mg", "Mg", "O", "O", "O", "O", "O", "O", "O", "O", "Si", "Si", "Si", "Si", "O", "O", "O", "O", "O", "O", "O", "O", "Mg", "Mg", "Mg", "Mg", "Mg", "Mg", "Mg", "Mg", "O", "O", "O", "O", "O", "O", "O", "O", "Si", "Si", "Si", "Si", "O", "O", "O", "O", "O", "O", "O", "O", "Mg", "Mg", "Mg", "Mg", "Mg", "Mg", "Mg", "Mg", "O", "O", "O", "O", "O", "O", "O", "O", "Si", "Si", "Si", "Si", "O", "O", "O", "O", "O", "O", "O", "O", "Mg", "Mg", "Mg", "Mg", "Pt", "Pt", "Pt", "Pt", "Pt", "Pt", "Pt", "Pt", "Pt", "Pt", "Pt", "Pt", "Pt", "Pt", "Pt", "Pt", "Pt", "Pt", "Pt", "Pt", "Pt", "Pt", "Pt", "Pt", "Pt", "Pt", "Pt", "Pt", "Pt", "Pt", "Pt", "Pt", "Pt", "Pt", "Pt", "Pt", "Pt", "Pt", "Pt", "Pt", "Pt", "Pt", "Pt", "Pt", "Pt", "Pt", "Pt", "Pt", "Pt", "Pt", "Pt", "Pt", "Pt", "Pt", "Pt", "Pt", "Pt", "Pt", "Pt", "Pt"], "positions_angstrom": [[-7.447, -2.17, 5.5], [-7.447, -6.914, 5.5], [-7.447, 2.573, 5.5], [-1.492, -2.17, 5.5], [-9.093, -1.334, 5.678], [-3.137, 3.409, 5.678], [-9.093, 3.409, 5.678], [-3.137, -1.334, 5.678], [-5.801, 8.152, 5.678], [-5.801, 3.409, 5.678], [-5.801, -6.078, 5.678], [-5.801, -1.334, 5.678], [-10.425, -1.987, 6.356], [-4.469, 2.757, 6.356], [-4.469, -6.73, 6.356], [-4.469, -1.987, 6.356], [-4.469, 5.909, 6.511], [-4.469, 1.166, 6.511], [-10.424, 1.166, 6.511], [-4.469, -3.578, 6.511], [-7.447, -3.488, 6.859], [-1.491, 1.255, 6.859], [-7.447, 1.255, 6.859], [-7.447, 5.998, 6.859], [-5.908, -4.72, 7.341], [-11.864, 0.024, 7.341], [-5.908, 0.024, 7.341], [-5.908, 4.767, 7.341], [-3.03, 4.767, 7.342], [-3.03, 0.024, 7.342], [-8.986, 0.024, 7.342], [-3.03, -4.72, 7.342], [-10.424, -1.28, 7.875], [-4.469, 3.463, 7.875], [-4.469, -6.024, 7.875], [-4.469, -1.28, 7.875], [-7.446, -1.132, 8.245], [-7.446, -5.875, 8.245], [-7.446, 3.612, 8.245], [-1.491, -1.132, 8.245], [-7.446, -2.739, 8.363], [-1.49, 2.004, 8.363], [-7.446, 2.004, 8.363], [-7.446, 6.748, 8.363], [-8.743, -3.445, 9.05], [-2.788, 1.299, 9.05], [-8.743, 1.299, 9.05], [-2.788, -3.445, 9.05], [-6.149, -3.444, 9.05], [-6.149, -8.188, 9.05], [-6.149, 1.299, 9.05], [-6.149, 6.042, 9.05], [-4.467, 7.074, 9.618], [-4.467, 2.33, 9.618], [-10.422, 2.33, 9.618], [-4.467, -2.413, 9.618], [-7.444, -0.041, 10.187], [-7.45, -4.786, 10.189], [-7.441, 4.7, 10.19], [-1.492, -0.041, 10.187], [-9.129, -1.065, 10.752], [-3.172, 3.677, 10.75], [-9.12, 3.669, 10.767], [-3.165, -1.071, 10.741], [-5.763, 8.421, 10.752], [-5.764, 3.677, 10.75], [-5.771, -5.817, 10.766], [-5.771, -1.071, 10.74], [-10.424, -0.356, 11.445], [-4.468, 4.388, 11.438], [-4.468, -5.114, 11.458], [-4.468, -0.367, 11.431], [-4.468, 5.999, 11.584], [-4.467, 1.247, 11.496], [-10.424, 1.249, 11.585], [-4.468, -3.506, 11.491], [-7.501, -3.681, 11.95], [-1.433, 1.071, 11.951], [-7.5, 1.074, 11.947], [-7.39, 5.805, 11.952], [-5.97, -2.395, 12.441], [-6.009, -7.074, 12.445], [-5.972, 2.373, 12.46], [-6.009, 7.163, 12.441], [-8.883, -2.324, 12.442], [-2.964, 2.372, 12.46], [-8.883, 2.41, 12.45], [-2.968, -2.396, 12.442], [-10.425, -1.092, 12.946], [-4.468, 3.67, 12.942], [-4.469, -5.88, 12.948], [-4.469, -1.136, 12.91], [-7.413, -1.252, 13.271], [-7.472, -5.982, 13.311], [-7.418, 3.505, 13.313], [-1.525, -1.254, 13.273], [-7.403, -4.394, 13.453], [-1.563, 0.33, 13.436], [-7.377, 0.333, 13.432], [-7.49, 5.093, 13.455], [-8.702, -3.68, 14.236], [-2.904, 1.014, 14.016], [-8.692, 0.943, 14.246], [-2.907, -3.772, 14.027], [-6.031, -3.772, 14.027], [-6.204, -8.552, 14.258], [-6.035, 1.015, 14.016], [-6.191, 5.807, 14.241], [-4.468, 4.884, 14.407], [-4.47, -0.006, 14.445], [-10.422, 0.075, 14.465], [-4.469, -4.782, 14.55], [-14.42, 2.583, 16.677], [-12.416, 0.719, 16.428], [-10.436, -1.26, 16.689], [-14.42, 6.386, 16.37], [-16.379, 0.655, 16.886], [-14.419, -1.23, 16.658], [-12.393, -3.111, 16.361], [-16.385, 4.43, 16.864], [-18.336, -1.231, 16.66], [-16.379, -3.094, 16.745], [-14.398, -5.034, 16.678], [-12.394, -6.914, 16.68], [-12.408, 4.456, 16.679], [-16.377, -6.87, 16.669], [-14.402, -8.809, 16.442], [-14.365, 4.475, 18.628], [-12.393, 2.537, 18.605], [-10.428, 0.647, 18.6], [-8.453, -1.261, 18.509], [-16.379, 2.542, 18.714], [-14.304, 0.645, 18.624], [-12.398, -1.27, 18.513], [-10.424, -3.126, 18.654], [-18.449, 0.645, 18.63], [-16.377, -1.251, 18.699], [-14.347, -3.127, 18.612], [-12.44, -5.014, 18.629], [-18.413, -3.125, 18.614], [-16.38, -5.015, 18.657], [-14.412, -6.951, 18.605], [-14.393, 2.551, 20.608], [-12.408, 0.654, 20.608], [-10.423, -1.244, 20.608], [-14.393, 6.346, 20.608], [-16.378, 0.654, 20.608], [-14.393, -1.244, 20.608], [-12.408, -3.141, 20.608], [-16.378, 4.448, 20.608], [-18.364, -1.244, 20.608], [-16.378, -3.141, 20.608], [-14.393, -5.038, 20.608], [-12.408, -6.935, 20.608], [-12.408, 4.448, 20.608], [-16.378, -6.935, 20.608], [-14.393, -8.833, 20.608], [-14.393, 4.448, 22.57], [-12.408, 2.551, 22.57], [-10.423, 0.654, 22.57], [-8.438, -1.244, 22.57], [-16.378, 2.551, 22.57], [-14.393, 0.654, 22.57], [-12.408, -1.244, 22.57], [-10.423, -3.141, 22.57], [-18.364, 0.654, 22.57], [-16.378, -1.244, 22.57], [-14.393, -3.141, 22.57], [-12.408, -5.038, 22.57], [-18.364, -3.141, 22.57], [-16.378, -5.038, 22.57], [-14.393, -6.935, 22.57]]}, "notes_on_the_results": {"warnings": ["The ceramic's top, from which the height is taken, is at its highest Mg, and 0.25 Å above the bare face's. Of the atoms in its outer 1 Å, 4 of 4 Mg have risen by 0.11 to 0.25 Å, 4 of 10 O have risen by 0.11 to 0.13 Å and 2 of 10 O have sunk by 0.11 Å. The rest have kept their heights within 0.1 Å."]}, "run_times": ["search of a film's placings with PET-MAD (172 atoms): 104 s on 16 vCPUs (Intel Xeon).", "r²SCAN+rVV10 relaxation of a slab, 5 runs (60 to 172 atoms): 84 to 870 s each on 16 vCPUs (AMD EPYC).", "r²SCAN+rVV10 levels of a slab (172 atoms): 172 s on 16 vCPUs (AMD EPYC)."]}